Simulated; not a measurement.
{"formula": "Cs3MnO3", "space_group": "P-1", "property": "phonon spectrum", "method": {"name": "harmonic phonons by finite displacements in r²SCAN+U", "program": "The DFT code for the forces and phonopy 4.13 for the interpolation, with our own scripts for the force constants and sums", "known_error": "In our tests of r²SCAN on magnetic insulators, mostly with a U, the highest optical frequency at Γ, without any longitudinal shift, was typically 1% from the measured one and at worst 35% (17 crystals), and the entropy, which lacks the spins' part, up to 22% too low (4)."}, "notes": ["The force constants are from frozen waves at 8 distinct wavevectors, on a superlattice that is at least 13 Å across.", "The LO–TO splitting is from Born charges and ε∞ found by perturbation theory with PBEsol+U, on the crystal as relaxed in PBEsol+U, with a U of 3.9 eV on Mn, so the longitudinal modes and the highest frequency are less sure than the rest.", "The optical frequencies at Γ are without the shift of the longitudinal modes.", "The sums over the modes are given whether or not the crystal survives to each temperature, and leave out anharmonicity, thermal expansion and the spins' part.", "An instability between the calculated wavevectors could be missed, as could a weak one to a uniform strain.", "The Debye temperature is that of a Debye spectrum with the same mean frequency, and can lie far from the usual one, which rests on the sound waves.", "The dispersion's lines are in the reciprocal axes of the conventional cell, and run from Γ up to the wave that doubles the primitive cell. A point with * is interpolated, which is least sure for the lowest branches, and can make a real mode imaginary. At ζ = 0 the longitudinal modes have their shift for that direction.", "Wavevectors q are in the reciprocal axes of the conventional cell.", "The remaining notes are on the crystal's structure and ground state.", "In our tests on oxides, the gap in r²SCAN with a U missed measured ones by 0.5 eV on average, and was about as often too wide as too narrow.", "r²SCAN+U can choose the wrong magnetic order, or give one to a crystal that really has none."], "values": {"has_imaginary_modes": false, "highest_frequency_cm-1": 608, "optical_frequencies_at_gamma_cm-1": [32, 38, 50, 54, 55, 58, 63, 69, 73, 83, 85, 90, 93, 96, 102, 107, 111, 114, 122, 127, 159, 160, 182, 184, 208, 237, 254, 279, 296, 304, 337, 401, 458, 482, 505, 519, 538, 572, 601], "highest_longitudinal_frequency_at_gamma_cm-1": 602, "frequencies_at_zone_boundary_cm-1": {"q = (0, 1/2, 0)": [24, 33, 34, 38, 46, 54, 60, 62, 62, 65, 66, 75, 78, 80, 85, 94, 98, 99, 115, 118, 119, 132, 135, 152, 166, 167, 188, 218, 233, 255, 290, 294, 324, 324, 404, 452, 508, 524, 529, 555, 579, 599], "q = (1/2, 0, 0)": [26, 31, 36, 42, 46, 49, 50, 51, 62, 64, 74, 78, 78, 85, 88, 96, 97, 99, 104, 107, 115, 128, 150, 155, 161, 183, 189, 207, 239, 260, 276, 296, 306, 345, 399, 454, 477, 511, 520, 569, 605, 605], "q = (0, 1/2, 1/2)": [26, 30, 47, 48, 50, 55, 56, 59, 64, 65, 71, 72, 78, 79, 80, 92, 96, 97, 107, 108, 124, 127, 134, 154, 156, 163, 201, 212, 252, 255, 274, 304, 308, 327, 399, 463, 492, 514, 527, 544, 572, 603], "q = (1/2, 1/2, 0)": [27, 38, 42, 42, 51, 54, 58, 59, 67, 69, 73, 73, 83, 84, 86, 88, 95, 97, 103, 113, 113, 134, 134, 151, 171, 178, 190, 211, 228, 254, 280, 298, 317, 324, 399, 456, 486, 507, 555, 555, 578, 599], "q = (0, 0, 1/2)": [28, 31, 36, 40, 48, 54, 57, 58, 60, 67, 71, 72, 77, 80, 92, 95, 97, 104, 113, 120, 121, 128, 132, 151, 155, 169, 193, 213, 230, 259, 289, 299, 319, 326, 401, 457, 507, 512, 550, 550, 573, 599], "q = (1/2, 0, 1/2)": [33, 39, 41, 44, 48, 49, 54, 60, 63, 64, 68, 71, 80, 82, 91, 93, 94, 95, 104, 106, 113, 128, 149, 151, 173, 178, 190, 226, 232, 247, 277, 288, 319, 328, 399, 462, 496, 507, 545, 553, 584, 599], "q = (1/2, 1/2, 1/2)": [38, 39, 43, 46, 52, 56, 58, 62, 65, 66, 70, 72, 77, 78, 84, 84, 91, 98, 104, 107, 116, 133, 134, 153, 164, 188, 201, 209, 249, 252, 273, 292, 310, 332, 398, 461, 482, 522, 527, 561, 578, 606]}, "dispersion_cm-1": {"(ζ, 0, 0)": {"ζ = 0": [0, 0, 0, 33, 38, 50, 55, 55, 58, 63, 69, 73, 83, 85, 92, 93, 96, 102, 107, 111, 114, 122, 159, 160, 168, 184, 184, 208, 239, 254, 279, 298, 305, 337, 401, 458, 482, 505, 519, 570, 601, 602], "ζ = 1/4*": [17, 23, 30, 41, 43, 46, 54, 56, 59, 63, 67, 76, 80, 84, 90, 94, 97, 101, 106, 111, 114, 125, 154, 157, 163, 185, 188, 207, 239, 259, 275, 300, 303, 341, 400, 457, 478, 509, 520, 570, 603, 604], "ζ = 1/2": [26, 31, 36, 42, 46, 49, 50, 51, 62, 64, 74, 78, 78, 85, 88, 96, 97, 99, 104, 107, 115, 128, 150, 155, 161, 183, 189, 207, 239, 260, 276, 296, 306, 345, 399, 454, 477, 511, 520, 569, 605, 605]}, "(0, ζ, 0)": {"ζ = 0": [0, 0, 0, 32, 38, 50, 55, 55, 58, 63, 69, 74, 83, 87, 93, 95, 96, 102, 107, 114, 122, 123, 147, 159, 160, 182, 184, 208, 249, 254, 279, 296, 308, 337, 401, 460, 505, 519, 530, 551, 576, 601], "ζ = 1/4*": [17, 20, 32, 37, 46, 48, 48, 58, 61, 66, 69, 71, 81, 87, 90, 93, 98, 100, 109, 117, 121, 125, 142, 156, 162, 175, 186, 212, 241, 255, 284, 296, 312, 333, 402, 455, 507, 522, 530, 553, 577, 600], "ζ = 1/2": [24, 33, 34, 38, 46, 54, 60, 62, 62, 65, 66, 75, 78, 80, 85, 94, 98, 99, 115, 118, 119, 132, 135, 152, 166, 167, 188, 218, 233, 255, 290, 294, 324, 324, 404, 452, 508, 524, 529, 555, 579, 599]}, "(0, 0, ζ)": {"ζ = 0": [0, 0, 0, 33, 38, 50, 55, 56, 60, 63, 69, 73, 83, 85, 90, 93, 96, 102, 107, 111, 122, 122, 150, 160, 161, 184, 184, 208, 242, 254, 279, 301, 308, 337, 401, 468, 505, 511, 519, 562, 575, 601], "ζ = 1/4*": [18, 23, 36, 37, 41, 46, 55, 57, 61, 64, 68, 74, 80, 87, 90, 95, 97, 101, 109, 113, 121, 127, 142, 155, 156, 174, 191, 210, 236, 259, 282, 302, 313, 332, 401, 462, 506, 511, 531, 560, 575, 600], "ζ = 1/2": [28, 31, 36, 40, 48, 54, 57, 58, 60, 67, 71, 72, 77, 80, 92, 95, 97, 104, 113, 120, 121, 128, 132, 151, 155, 169, 193, 213, 230, 259, 289, 299, 319, 326, 401, 457, 507, 512, 550, 550, 573, 599]}}, "density_of_states": {"bin_width_cm-1": 40, "percent_of_modes": [6, 24, 18, 9, 6, 4, 5, 5, 2, 2, 1, 3, 4, 4, 4, 2]}, "mean_frequency_cm-1": 203, "mean_frequency_by_element_cm-1": {"Cs": 70, "Mn": 257, "O": 317}, "debye_temperature_of_the_mean_frequency_K": 389, "widest_gap_cm-1": 51, "branch_groups": [{"branches": 34, "range_cm-1": [0, 345], "kinetic_energy_percent": {"Cs": 53, "O": 34, "Mn": 13}}, {"branches": 1, "range_cm-1": [396, 404], "kinetic_energy_percent": {"O": 96}}, {"branches": 7, "range_cm-1": [452, 608], "kinetic_energy_percent": {"O": 80, "Mn": 20}}], "zero_point_energy_meV_per_atom": 37.7, "vibrational_free_energy_meV_per_atom": {"50 K": 36, "100 K": 30, "200 K": 8, "298 K": -25, "600 K": -167, "1000 K": -413}, "vibrational_entropy_J_per_K_mol_atoms": {"50 K": 6.9, "100 K": 15.6, "200 K": 27.8, "298 K": 36.3, "600 K": 52.6, "1000 K": 65.1}, "isochoric_heat_capacity_J_per_K_mol_atoms": {"50 K": 9.8, "100 K": 15.2, "200 K": 20.1, "298 K": 22.2, "600 K": 24.1, "1000 K": 24.6}, "isochoric_specific_heat_at_298_K_J_per_g_K": 0.31, "mean_on_site_force_constant_N_per_m": {"Cs": 46, "Mn": 305, "O": 121}, "rms_displacement_along_one_axis_at_298_K_Å": {"Cs": 0.142, "Mn": 0.11, "O": 0.141}, "rms_displacement_along_one_axis_at_0_K_Å": {"Cs": 0.047, "Mn": 0.045, "O": 0.071}, "rms_displacement_by_axis_at_298_K_Å": {"Cs": {"a": 0.143, "b": 0.14, "c": 0.146}, "Mn": {"a": 0.102, "b": 0.115, "c": 0.115}, "O": {"a": 0.126, "b": 0.153, "c": 0.148}}}, "structure": {"cell": {"a": 6.985, "b": 7.404, "c": 7.367, "alpha": 78.3, "beta": 63.3, "gamma": 89.5}, "sites": [["Cs", "2i", 0.0098, 0.1581, 0.1455], ["Cs", "2i", 0.432, 0.9542, 0.2912], ["Cs", "2i", 0.4607, 0.5345, 0.7484], ["Mn", "2i", 0.006, 0.6476, 0.3392], ["O", "2i", 0.141, 0.5998, 0.5243], ["O", "2i", 0.2219, 0.2292, 0.6764], ["O", "2i", 0.2382, 0.7759, 0.0948]], "relaxed_in": "r²SCAN+U (U = 1.7 eV on Mn)", "starting_structure": "a calculated one from the Open Quantum Materials Database"}, "ground_state": {"method": "r²SCAN+U", "program": "dft", "energy_above_hull_meV_per_atom": 0, "magnetic_order": "antiferromagnetic"}, "notes_on_the_results": {"notes": ["The zone's boundary is listed only where a wave doubles the cell. The softest mode there has 93% of its kinetic energy on Cs, and moves the atoms mostly along c. Cs moves furthest.", "The forces are those of its calculated antiferromagnetic order at 0 K."]}, "run_times": {"this_property": ["r²SCAN+U single point, 190 runs (spin-polarised): from 16 s (14 atoms, 96 k-points) to 2.0 min (28 atoms, 48 k-points) on 16 vCPUs, summing to 3.0 h.", "PBEsol+U single point, 4 runs (14 atoms, spin-polarised): from 19 s (3×3×3 k-mesh, light settings) to 31 s (36 k-points) on 4 vCPUs (AMD EPYC), summing to 96 s.", "PBEsol+U single point (14 atoms, 150 k-points, spin-polarised): 29 s on 16 vCPUs (AMD EPYC).", "PBEsol+U search for the lowest filling of the orbitals, 2 runs (14 atoms, 8 k-points, spin-polarised, light settings): 10 to 11 s each on 4 vCPUs (AMD EPYC).", "PBEsol+U relaxation (14 atoms, 36 k-points, spin-polarised, 5 steps): 23 s on 16 vCPUs (AMD EPYC).", "PBEsol+U single point with band energies, 2 runs (14 atoms, 150 k-points, spin-polarised): 34 s (bands at 38 k-points) and 54 s (bands at 125 k-points) on 16 vCPUs (AMD EPYC).", "PBEsol+U DFPT permittivity and Born charges with their ground state (14 atoms, 48 k-points, further k-points of its own for the field's response, spin-polarised): 63 s on 16 vCPUs (AMD EPYC).", "phonopy, phonon spectrum and thermal properties from given force constants (14 atoms): 6 s on 4 vCPUs (AMD EPYC).", "phonopy, phonon density of states from given force constants (14 atoms): 4 s on 4 vCPUs (AMD EPYC).", "phonopy, phonon dispersion from given force constants (14 atoms): 2 s on 4 vCPUs (AMD EPYC).", "Together these used 49 vCPU-hours."]}}